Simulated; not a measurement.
{"formula": "Sr2Al6O11", "space_group": "Pnnm", "property": "surface energy and band edges", "of": {"face": "(0 3 1)", "terminations": ["O, with O at 0.16 Å and Al2O2 at 0.39 Å beneath it as cut", "O, with O at 0.16 Å and O at 0.48 Å beneath it as cut"]}, "method": {"name": "r²SCAN on a slab", "program": "dft"}, "notes": ["Those differ slightly, which adds to the error of any difference between the runs, and can by itself fail a check.", "The cut breaks 9.8 Al–O (1.74 to 1.93 Å) and 8.6 Sr–O (2.49 to 3.12 Å) bonds per nm², for the two new faces together.", "The slab's two sides differ, so its energy and stress are their means, and any pair of numbers is in the order of the terminations.", "The slab is bare and stoichiometric. A learned potential (PET-OMat) chose its cut.", "The remaining notes are on the crystal's structure and ground state.", "The gap in r²SCAN is typically 20 to 30% too narrow, by our tests."], "caution": "Some of these results are doubtful; see the notes after them.", "values": {"mean_surface_energy_J_per_m2": null, "ionisation_energy_eV": null, "electron_affinity_eV": null}, "structure": {"cell": {"a": 4.883, "b": 21.936, "c": 8.404}, "sites": [["Sr", "4g", 0.0392, 0.1545, 0], ["Sr", "4g", 0.3818, 0.6386, 0], ["Al", "2a", 0, 0, 0], ["Al", "2c", 0, 0.5, 0], ["Al", "4e", 0, 0, 0.3331], ["Al", "8h", 0.0085, 0.4256, 0.321], ["Al", "8h", 0.1191, 0.286, 0.2054], ["O", "4g", 0.062, 0.2966, 0], ["O", "4g", 0.3294, 0.4551, 0], ["O", "4g", 0.3267, 0.0558, 0], ["O", "8h", 0.0033, 0.6537, 0.3187], ["O", "8h", 0.0246, 0.7843, 0.2629], ["O", "8h", 0.1504, 0.9513, 0.163], ["O", "8h", 0.1773, 0.5482, 0.1583]], "relaxed_in": "r²SCAN", "starting_structure": "a measured one from the Crystallography Open Database", "slab": {"atoms": 228, "thickness_A": 16.5, "surface_cell": {"a": 4.88, "b": 33.42, "gamma": 90.0}}}, "ground_state": {"method": "r²SCAN", "program": "dft", "energy_above_hull_meV_per_atom": 0, "magnetic_order": "none"}, "notes_on_the_results": {"notes": ["As cut, the slab has an electric field inside, from a polar cut or from charge that passes between its sides, and it wasn't relaxed. Another termination of this face needn't have one. Such a field tilts a slab's levels, and makes its energy depend on its thickness. So its figures are unreliable, and none is given as a value."], "on_the_method": {"known_error": "None applies, since it gives no value."}}, "run_times": {"this_property": ["The learned potential PET-OMat, first guess at the structure, which DFT may not use (76 atoms): 16 s on 4 vCPUs (AMD EPYC).", "The learned potential PET-OMat, screening and relaxations of candidate slabs, 8 runs: from 8 s (at most 128 atoms) to 13 min (at most 200 atoms, 4 faces) on 16 vCPUs, summing to 33 min.", "r²SCAN single point, 26 runs: from 14 s (76 atoms, 20 k-points) to 12 min (228 atoms, 24 k-points, cell with vacuum) on 16 vCPUs, summing to 71 min.", "r²SCAN relaxation in a fixed cell, 6 runs (cell with vacuum): from 40 s (76 atoms, 8 k-points, 6 steps) to 2.5 min (152 atoms, 8 k-points, 9 steps) on 16 vCPUs (AMD EPYC), summing to 10 min.", "r²SCAN single point with band energies, 5 runs: from 11 s (76 atoms, 8 k-points, bands at 1 k-point) to 4.8 min (152 atoms, 15 k-points, bands at 22 k-points, cell with vacuum) on 16 vCPUs (AMD EPYC), summing to 13 min.", "HSE06 single point (76 atoms, 8 k-points): 33 s on 32 vCPUs (AMD EPYC).", "HSE06 single point, 2 runs (76 atoms, 6 k-points, cell with vacuum): 9.7 to 10 min each on 16 vCPUs (AMD EPYC).", "HSE06 single point (152 atoms, 3 k-points, cell with vacuum): 95 min on 32 vCPUs (Intel Xeon).", "Together these used 90 vCPU-hours.", "These runs were for 6 cuts of its faces together."]}}